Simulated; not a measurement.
{"step": "CH2C(C)C(CH2)CH2* + O* → CH2C(C)C(CH)CH2* + OH*", "face": "Ru(10-15)", "about": "Part of a network of reactions for the thermal atomic layer deposition of Ru on itself. The slab was cut from the crystal at rev-vdW-DF2's lattice (a = 2.711, c = 4.276 Å), and is 7.2 Å thick, with its lowest 50% of atoms held. It has narrow (0001) terraces, between steps of both close-packed sorts. In rev-vdW-DF2's tests of this slab with Cl, CO and an adatom, a finer k-mesh than the energies' moved an energy of adsorption by up to 0.01 eV (0.6%), a wider cell (where the site was the same) by 0.01 eV (0.6%), and more held layers by 0.13 eV (7.0%), where the percentages are of those energies' mean size.", "method": "Plane-wave PAW DFT in our DFT code. rev-vdW-DF2 made the structures and vibrations, from starts that learned potentials proposed, and r²SCAN+rVV10, optB88-vdW and RPBE are single points on those structures. optB88-vdW is close kin to rev-vdW-DF2, so their agreement shows little, and RPBE has no dispersion, so it binds large fragments too weakly. A star marks what is adsorbed. Each fragment is alone in its cell on a clean face, where a film that grows is crowded and rough. Energies are electronic, with no zero-point energy unless they say so. The slab is Ru80, with its lowest 40 atoms held, in a cell of 1.35 nm² by 22.5 Å, with a dipole correction. Its k-mesh is 2×2 shifted for structures and 3×3 for energies, which are extrapolated from a Gaussian smearing of 0.2 eV. Each energy had a search for lower electronic states. rev-vdW-DF2's also tested for a magnet, and the other methods have spin only where it found one. Wavenumbers are with the slab held still, so by the reduced mass the stretch of a bond to one of its atoms is too low, by up to about half where that atom is much the lighter. Reactants and products are each at their lowest found, and apart, from runs that aren't among those timed here. Atoms count as bonded within 1.22 times the sum of their covalent radii plus 0.1 Å, and hollows of different stacking aren't told apart.", "search": "The learned potential PET-MAD began 18 scans and 40 guesses with the bonds half made, and refined the lowest, which it also tried at 24 other places. Another learned potential climbed from 32 copies of the lowest tops. DFT tried 2 of the lowest paths, and a lower one may exist. Moves between sites and conformers are taken to be faster than the step. One calculator jumped between all these structures, which is the likely cause of any warning on its trajectory's energy.", "known_errors": ["Against 15 barriers of small molecules on Ru, Rh, Ir and NiAl, derived from measurements (three are those of functionals that match molecular beams, one of them RPBE), the mean absolute error was 0.41 eV (46% of the mean size) in rev-vdW-DF2, 0.50 (55%) in r²SCAN+rVV10, 0.35 (39%) in optB88-vdW and 0.16 (18%) in RPBE. On average rev-vdW-DF2 put the 7 from the gas 0.56 eV (77%) too low, the 5 splittings on the surface 0.29 eV (31%) too low and the 3 recombinations 0.28 eV (22%) too high. In rev-vdW-DF2, 29 differences between them of over 0.2 eV (0.87 on average) were 58% off, and 86% had the right sign. So rev-vdW-DF2 missed our pass mark (0.2 eV and 25%, with differences under 50% off and 85% right in sign). RPBE met it. Trends between faces are barely tested. No measured case had a halogen, a precursor or a large ligand, or was on Mo or a silicide.", "A random 162 steps were searched again on PET-MAD alone, about three times as hard and from another seed. In rev-vdW-DF2 its top was over 0.1 eV lower (about 14% of a typical barrier) in 24, and that much higher in 11. Only 10 of the lower ones were converged saddles that lead to the products, and those were at most 0.5 eV lower.", "As a test of the program alone, VASP made r²SCAN+rVV10 single points on the same structures for 1099 steps of smaller fragments without spin. Its barriers differed from our DFT code's by a mean 0.004 eV (0.6% of their mean size), and by at most 0.03."], "outcome": "The top is a saddle that was converged on DFT's forces, with a negative curvature along its mode. DFT relaxations from its two sides gave the structures before and after it. Those could stop at 0.05 eV/Å, so either may be a shelf and no true minimum.", "top_above_the_reactants_eV": {"rev-vdW-DF2": 1.7, "r²SCAN+rVV10": 1.77, "optB88-vdW": 1.82, "RPBE": 1.98, "range": "0.28 eV, 15% of their mean size (0.12 eV without RPBE)"}, "reaction_energy_eV": {"rev-vdW-DF2": 0.17, "r²SCAN+rVV10": 0.17, "optB88-vdW": 0.22, "RPBE": 0.31, "range": "0.14 eV, 64% of their mean size (0.05 eV without RPBE)", "signs": "agree"}, "rates": {"about": "By transition-state theory, at kT/h over the highest in free energy of the top and the two sides, with no tunnelling, diffusion or count of equivalent paths. Where two fragments meet, a constant is per site, and is to be multiplied by both coverages. The adsorbate's atoms vibrate harmonically on a rigid slab, with imaginary modes and those under 50 cm⁻¹ raised to that, which understates the entropy of what is loosely bound.", "°C": [200, 300, 400], "forward": {"rev-vdW-DF2_zero_point_change_to_the_top_eV": -0.17, "rev-vdW-DF2_prefactor_over_the_top_at_300_°C_per_s": "4.4e+12", "log10_rate_constant_per_s": {"rev-vdW-DF2": [-3.8, -0.9, 1.2], "r²SCAN+rVV10": [-4.5, -1.5, 0.7], "optB88-vdW": [-5.0, -1.9, 0.3], "RPBE": [-6.7, -3.3, -0.9], "range": [2.9, 2.4, 2.1], "range_without_RPBE": [1.2, 1.0, 0.9]}}, "backward": {"rev-vdW-DF2_zero_point_change_to_the_top_eV": -0.11, "rev-vdW-DF2_prefactor_over_the_top_at_300_°C_per_s": "3.4e+12", "log10_rate_constant_per_s": {"rev-vdW-DF2": [-2.7, 0.0, 1.9], "r²SCAN+rVV10": [-3.4, -0.6, 1.3], "optB88-vdW": [-3.4, -0.6, 1.4], "RPBE": [-4.1, -1.2, 0.9], "range": [1.4, 1.2, 1.0], "range_without_RPBE": [0.7, 0.6, 0.6]}}}, "in_rev-vdW-DF2": {"apart": {"CH2C(C)C(CH2)CH2*": "C to 3 Ru; C to 2 Ru; C to 1 Ru (×4)", "O*": "O to 2 Ru", "CH2C(C)C(CH)CH2*": "C to 3 Ru (×2); C to 2 Ru; C to 1 Ru (×2)", "OH*": "O to 2 Ru"}, "along_the_path": {"before": {"eV_against_the_top_on_the_structures_mesh": -1.17, "parting_C7–H9_Å": 1.11, "forming_H9–O13_Å": 2.44, "bonded": "C to 3 Ru; C to 1 Ru (×5); O to 2 Ru"}, "top": {"eV_against_the_top_on_the_structures_mesh": 0.0, "parting_C7–H9_Å": 1.5, "forming_H9–O13_Å": 1.26, "bonded": "C to 3 Ru; C to 1 Ru (×4); C to 2 Ru; H to 1 Ru; O to 2 Ru"}, "after": {"eV_against_the_top_on_the_structures_mesh": -0.81, "parting_C7–H9_Å": 2.86, "forming_H9–O13_Å": 0.97, "bonded": "C to 3 Ru; C to 1 Ru (×4); C to 2 Ru; O to 2 Ru"}}, "at_the_top": {"bonds_to_the_slab_Å": {"C1–Ru(s)": [1.99, 2.01, 2.11], "C2–Ru(s)": [2.38], "C3–Ru(s)": [2.11], "C6–Ru(s)": [2.29], "C7–Ru(s)": [2.18, 2.2], "H9–Ru(s)": [1.92], "C10–Ru(s)": [2.27], "O13–Ru(s)": [1.94, 2.11]}, "own_bonds_Å": {"C1–C2": 1.43, "C2–C3": 1.46, "C2–C6": 1.5, "C6–C7": 1.49, "C6–C10": 1.41}, "bader_charge_e": -1.72, "bader_charges_e": {"C1": -0.51, "C2": -0.06, "C3": -0.18, "C6": -0.07, "C7": -0.41, "C10": -0.14, "O13": -0.92}, "work_function_eV": {"clean": 4.87, "with_it": 4.68}, "d_band_centre_of_the_bonded_atoms_when_clean_eV": -1.45, "largest_move_of_a_slab_atom_Å": 0.15, "wavenumbers_cm-1": "1596i 142 179 223 273 281 303 346 367 420 439 483 510 520 543 554 616 625 699 738 757 875 901 916 986 1039 1097 1117 1200 1300 1315 1370 1438 1468 2881 2950 3004 3008 3104", "structure_Å": "C1 0.00 0.00 -0.01; C2 0.18 1.10 0.89; C3 1.43 1.40 1.58; H4 1.90 0.52 2.05; H5 1.39 2.24 2.29; C6 -1.14 1.75 1.19; C7 -2.27 0.78 1.30; H8 -2.19 0.02 2.09; H9 -3.38 1.71 1.69; C10 -1.27 3.14 1.40; H11 -0.37 3.76 1.40; H12 -2.10 3.53 1.99; O13 -4.37 2.48 1.50; Ru(s) 0.27 1.53 -1.45; Ru(s) 0.59 -1.24 -1.44; Ru(s) -1.90 -0.13 -0.65; Ru(s) 2.63 1.77 -0.12; Ru(s) -2.02 2.69 -0.70; Ru(s) -4.07 0.98 0.05; Ru(s) -4.37 3.78 0.07"}}, "run_times": ["a search for a fragment's poses with the learned potential PET-MAD (92 atoms): 725 s on 16 vCPUs (AMD EPYC).", "a search for a step's saddles with the learned potential PET-MAD (93 atoms): 1,093 s on 16 vCPUs (AMD EPYC).", "rev-vdW-DF2 search for a saddle and its ends in our DFT code, with the learned potential PET-MAD choosing the steps (93 atoms): 853 s on 16 vCPUs (AMD EPYC).", "rev-vdW-DF2 relaxation of a slab in our DFT code (80 atoms): 45 s on 16 vCPUs (AMD EPYC).", "rev-vdW-DF2 single point on a slab in our DFT code, with a search for lower electronic states, 3 runs (80 to 93 atoms): 29 to 460 s each on 16 vCPUs (AMD EPYC).", "r²SCAN+rVV10 single point on a slab in our DFT code, with a search for lower electronic states, 2 runs (80 to 93 atoms): 156 to 760 s each on 16 vCPUs (AMD EPYC, Intel Xeon).", "optB88-vdW single point on a slab in our DFT code, with a search for lower electronic states, 2 runs (80 to 93 atoms): 54 to 74 s each on 16 vCPUs (AMD EPYC).", "RPBE single point on a slab in our DFT code, with a search for lower electronic states, 2 runs (80 to 93 atoms): 37 to 106 s each on 16 vCPUs (AMD EPYC, Intel Xeon).", "searches for saddles and their ends with a learned potential, and not DFT (93 atoms): 18 s on one shared H100.", "rev-vdW-DF2 force constants of an adsorbate by finite differences in our DFT code, 3 runs (93 atoms): 666 to 1,488 s each on 16 vCPUs (AMD EPYC, Intel Xeon)."]}